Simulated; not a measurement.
{"formula": "Ba2MgF6", "space_group": "I4/mmm", "property": "lattice thermal conductivity", "of": {"temperature_K": 300}, "method": {"name": "harmonic phonons by finite displacements in r²SCAN", "program": "Our DFT code for the forces and phonopy 4.13 for the interpolation, with our own scripts for the force constants and sums", "known_error": "In our tests of r²SCAN, 11 of 136 crystals with a measured structure had an imaginary mode, and in 7 crystals whose lowest mode was at 20i to 73i cm⁻¹, VASP's lay within 9 cm⁻¹ of it."}, "notes": ["Wavevectors q are in the reciprocal axes of the conventional cell.", "The remaining notes are on the crystal's structure and ground state.", "The gap of a halide in r²SCAN is typically 25 to 35% too narrow, by our tests."], "values": {"conductivity_W_per_m_K": null}, "structure": {"cell": {"a": 4.034, "c": 16.385}, "sites": [["Ba", "4e", 0, 0, 0.3495], ["Mg", "2a", 0, 0, 0], ["F", "4c", 0, 0.5, 0], ["F", "4d", 0, 0.5, 0.25], ["F", "4e", 0, 0, 0.1174]], "relaxed_in": "r²SCAN", "starting_structure": "a calculated one, made by putting other elements into a structure from the Materials Project or the Crystallography Open Database and relaxing it with the learned potential PET-OMat"}, "ground_state": {"method": "r²SCAN", "program": "our DFT code", "energy_above_hull_meV_per_atom": 7, "magnetic_order": "none"}, "notes_on_the_results": {"notes": ["No conductivity was calculated, since the Boltzmann equation needs every phonon to be real.", "There are imaginary modes at 2 of the 10 wavevectors that were calculated. The lowest calculated mode is 51i cm⁻¹ at q = (1/2, 1/2, 0). It has 100% of its kinetic energy on F, and moves the atoms mostly perpendicular to c. F moves furthest. So the crystal would distort at 0 K, unless zero-point motion prevents it. Heat can make such a structure stable, which harmonic phonons can't show."]}, "run_times": {"this_property": ["Our DFT code, r²SCAN single point, 11 runs (9 atoms, 128 k-points): 9 to 17 s each on 4 vCPUs (AMD EPYC), summing to 2.7 min.", "Our DFT code, r²SCAN single point, 48 runs: from 7 s (18 atoms, 64 k-points) to 24 s (36 atoms, 32 k-points) on 16 vCPUs (AMD EPYC), summing to 12 min.", "Our DFT code, r²SCAN DFPT permittivity and Born charges with their ground state (9 atoms, 64 k-points, further k-points of its own for the field's response): 15 s on 4 vCPUs (AMD EPYC).", "phonopy, phonon spectrum and thermal properties from given force constants (9 atoms): 2 s on 4 vCPUs (Intel Xeon).", "phonopy, phonon density of states from given force constants (9 atoms): 2 s on 4 vCPUs (Intel Xeon).", "Together these used 3.3 vCPU-hours."]}}